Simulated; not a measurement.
{"formula": "Sr3Ga3SbSi2O14", "space_group": "P321", "property": "refractive index and optical absorption", "method": {"name": "r²SCAN by independent particles, moved to HSE06's gap, without excitons, local fields, phonons or spin–orbit coupling", "program": "dft", "known_error": "In our tests on 54 crystals with direct gaps over 1.2 eV, it missed the refractive index measured below the gap by 3% on average, while Abbe numbers were about a quarter too high, and absorption near the edge was often only half the measured."}, "notes": ["If p, d or f levels of Sb form a band edge, spin–orbit coupling mixes them, which can brighten a weak or forbidden transition, though not one that parity forbids, and can shrink the spread between polarisations.", "The remaining notes are on the crystal's structure and ground state.", "The gap in r²SCAN is typically 20 to 30% too narrow, by our tests."], "structure": {"cell": {"a": 8.285, "c": 5.09}, "sites": [["Sr", "3e", 0.4324, 0, 0], ["Ga", "3f", 0.7493, 0, 0.5], ["Sb", "1a", 0, 0, 0], ["Si", "2d", "1/3", "2/3", 0.4674], ["O", "2d", "1/3", "2/3", 0.7812], ["O", "6g", 0.0939, 0.2223, 0.771], ["O", "6g", 0.1681, 0.6953, 0.3347]], "relaxed_in": "r²SCAN", "starting_structure": "a calculated one from the Materials Cloud three-dimensional crystals database, as copied in the data set Massive Atomic Diversity"}, "values": {"refractive_index_at_long_wavelengths": 1.72, "electronic_permittivity": 2.97, "refractive_index_at_589_nm": 1.74, "refractive_index_at_589_nm_by_polarisation": {"across c": 1.74, "along c": 1.76}, "birefringence_at_long_wavelengths": 0.019, "birefringence_at_589_nm": 0.019, "abbe_number": 57, "onset_of_direct_absorption_at_1_per_μm_eV": 5.8, "onset_above_band_gap_eV": 0.29, "onset_of_direct_absorption_at_10_per_μm_eV": 6.33, "direct_absorption_at_589_nm_per_μm": 0, "efficiency_of_an_ideal_solar_cell_0.5_μm_thick_by_direct_absorption_percent": 0.0}, "ground_state": {"method": "r²SCAN", "program": "dft", "energy_above_hull_meV_per_atom": 0, "magnetic_order": "none"}, "notes_on_the_results": {"notes": ["Every transition is moved up by 1.13 eV, which makes the least direct gap 5.63 eV, as in HSE06. The band gap in HSE06 is 5.51 eV, and without phonons nothing is absorbed between the two.", "The transition across r²SCAN's least direct gap, at Γ, is weak: its Kane energy 2|p|²/m is 0.45 eV, as a mean over polarisations (0.05 across c and 1.3 along c). That is summed over the 3 transitions within about 0.03 eV of the lowest. The first transition at that point whose mean Kane energy is 1 eV or more lies 0.17 eV higher.", "Some polarisation reaches 1 per μm at 5.70 eV, and at 5.82 eV all of them do, a spread of 0.12 eV. By axis, it is first reached at 5.82 eV across c and 5.70 eV along c.", "Up to 13 eV, the mean ε₂, smoothed, has peaks of 1.1 at 6.7 eV, 3.8 at 10.6 eV and 3.4 at 12.0 eV.", "The onsets share the error of HSE06's gap. In our tests on crystals other than halides to which it gave 4 to 6 eV, HSE06 missed 14 measured band gaps by 0.4 eV on average, nearly always too narrow, and 28 edges of absorption by as much, either way."]}, "run_times": {"this_property": ["HSE06 single point with band energies (23 atoms, 36 k-points, bands at 2 k-points): 2.1 min on 16 vCPUs (AMD EPYC).", "r²SCAN single point with independent-particle optics, 2 runs (23 atoms, 72 k-points): 20 s (1 k-point for the optics, 54 empty bands) and 4.2 min (82 empty bands) on 4 vCPUs (AMD EPYC).", "Together these used 51 vCPU-minutes."]}}